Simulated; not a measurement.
{"formula": "Tl2GeI2Cl2", "space_group": "I4/mmm", "property": "band gap", "method": {"name": "HSE06, without phonons or spin–orbit coupling, but for the values that name the coupling", "program": "dft", "known_error": "In our tests on 150 semiconductors to which it gave 1 to 4 eV, HSE06 missed the measured gap by 0.3 eV on average, and was up to about 1 eV too narrow in ionic ones."}, "notes": ["The change that spin–orbit coupling makes to the gap is from HSE06 made self-consistent with it.", "If this is a halide perovskite, its gap with the coupling is far too narrow: in our tests by 0.5 eV with germanium, and in static cubic cells by 1.1 to 2.1 with tin and 1.5 with lead.", "Coordinates of k are in the reciprocal axes of the conventional cell."], "structure": {"cell": {"a": 5.139, "c": 17.47}, "sites": [["Tl", "4e", 0, 0, 0.3678], ["Ge", "2a", 0, 0, 0], ["I", "4e", 0, 0, 0.1713], ["Cl", "4c", 0, 0.5, 0]], "relaxed_in": "r²SCAN+rVV10", "starting_structure": "a calculated one from the Open Quantum Materials Database"}, "values": {"band_gap_eV": 1.93, "gap_type": "direct", "valence_top_at": "zone-boundary point k = (0.5, 0.5, 0)", "conduction_bottom_at": "zone-boundary point k = (0.5, 0.5, 0)", "least_direct_gap_eV": 1.93, "band_gap_with_spin_orbit_eV": 1.87, "least_direct_gap_with_spin_orbit_eV": 1.87}, "ground_state": {"method": "r²SCAN+rVV10", "program": "dft", "energy_above_hull_meV_per_atom": 17, "band_gap_eV": 1.51, "band_gap_with_spin_orbit_eV": 1.46, "magnetic_order": "none"}, "run_times": {"this_property": ["HSE06 single point with band energies, 2 runs (7 atoms): 8 s (25 k-points, bands at 1 k-point) and 16 s (75 k-points, bands at 3 k-points) on 16 vCPUs (Intel Xeon).", "HSE06+SOC single point with band energies (7 atoms, 25 k-points, bands at 1 k-point): 18 s on 16 vCPUs (AMD EPYC).", "Together these used 11 vCPU-minutes."]}}